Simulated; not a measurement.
{"series": "Ag through monolayer 1H-WSe₂ with no defect, under biaxial tension", "what_changes": "the strain", "about": "These values are gathered from the members' own records, and the series may have further members that aren't given here. A pair of members is compared in the methods that have both. The methods disagree on it if two put it in opposite orders, each by more than any stated margin, and it's otherwise too close to tell if one is within that margin. Signs are counted likewise. A percentage is null where the mean size is within the margin. Agreement between methods doesn't show that they're right.", "quantities": [{"quantity": "the barrier for one neutral atom to pass through, from where it lands on the upper face (0 where it falls into the opening; a low one can hide a deep trap, as it leaves out the energy to get away), in eV", "methods_and_checks": ["Plane-wave PAW DFT in our DFT code, on a neutral, free-standing sheet. r²SCAN+rVV10 (in TaS₂ and NbS₂, rev-vdW-DF2) relaxed the minima and paths, which the learned potential PET-MAD-S 1.6 proposed, and the other functionals are single points at its structures. The barriers are unchecked, as we found no measured one for a metal's passage through a known opening. Against related measurements, mostly on supported sheets or bulk crystals, r²SCAN+rVV10 missed two of our marks. Taking a top under the free atom's energy plus 0.3 eV as passable, it gave 4 of 5 reported outcomes (3 of them inferred with DFT's help), but not the only one that was blocked, Au at bilayer silica. For K on graphene it gave a binding 46% (0.46 eV) stronger, and a height just over 7% lower, than those on graphite, against marks of 25% and 7%. It met our marks on 6 bond lengths in graphene's holes (1.2% off on average; 4 are EXAFS fits of N-doped carbon powders) and on adatoms' sites and magnetism (5 of 6 right, but not Co's site). The search can miss a lower path or minimum. A second one, with other random starts and twice the effort, moved 5 of 58 random cases' barriers by over 0.1 eV: one down by 0.4 eV (53%), and four up by 8 to 14%. Another learned potential led DFT to a barrier over 0.1 eV lower in 2 of 27 (by 4 to 5%), and to such a deeper minimum in 1 of 28 (by 7% of its binding). Cells about twice as large moved 10 barriers by 0.05 eV on average (1.5% of their mean, but 45% of the smallest), and their binding energies by up to 7%, though the cases that depend most on the k-mesh weren't among them. In 4 cases VASP, on the same structures, differed by up to 0.02 eV in the barrier (at most 8%) and up to 0.13 eV in the binding energy (29% of that one)."], "members": [{"member": "0%", "r²SCAN+rVV10": 4.56, "HSE06+rVV10": 4.52, "rev-vdW-DF2": 4.74, "RPBE": 5.38}, {"member": "2%", "r²SCAN+rVV10": 3.25, "HSE06+rVV10": 3.12, "rev-vdW-DF2": 3.51, "RPBE": 3.98}, {"member": "4%", "r²SCAN+rVV10": 2.33, "HSE06+rVV10": 2.3, "rev-vdW-DF2": 2.54, "RPBE": 2.84}, {"member": "6%", "note": "The finer k-mesh moved r²SCAN+rVV10's binding energy from 1.00 to 0.85 eV, so it probably depends on the cell's size too. On that mesh the guest leaves a band partly filled, which at this coverage costs an energy that a lone atom wouldn't pay.", "r²SCAN+rVV10": 1.74, "HSE06+rVV10": 1.81, "rev-vdW-DF2": 1.77, "RPBE": 1.93}], "agreement": {"margin": 0.1, "all methods": {"on_each_member's_sign": {"agree": 4, "disagree": 0}, "on_each_pair's_order": {"agree": 6, "disagree": 0}}, "HSE06+rVV10 against r²SCAN+rVV10": {"on_each_member's_sign": {"agree": 4, "disagree": 0}, "on_each_pair's_order": {"agree": 6, "disagree": 0}, "mean_difference": -0.0325, "mean_absolute_difference_as_percent_of_the_mean_size": 2.3, "mean_absolute_difference_in_changes_between_members_as_percent_of_their_mean_size": 6.5}, "rev-vdW-DF2 against r²SCAN+rVV10": {"on_each_member's_sign": {"agree": 4, "disagree": 0}, "on_each_pair's_order": {"agree": 6, "disagree": 0}, "mean_difference": 0.17, "mean_absolute_difference_as_percent_of_the_mean_size": 5.7, "mean_absolute_difference_in_changes_between_members_as_percent_of_their_mean_size": 7.7}, "RPBE against r²SCAN+rVV10": {"on_each_member's_sign": {"agree": 4, "disagree": 0}, "on_each_pair's_order": {"agree": 6, "disagree": 0}, "mean_difference": 0.562, "mean_absolute_difference_as_percent_of_the_mean_size": 18.9, "mean_absolute_difference_in_changes_between_members_as_percent_of_their_mean_size": 22.5}}}, {"quantity": "the atom's binding energy in the deepest minimum that was found at the opening with the sheet's atoms in their places, from the free atom (positive where it binds), in eV", "methods_and_checks": ["Plane-wave PAW DFT in our DFT code, on a neutral, free-standing sheet. r²SCAN+rVV10 (in TaS₂ and NbS₂, rev-vdW-DF2) relaxed the minima and paths, which the learned potential PET-MAD-S 1.6 proposed, and the other functionals are single points at its structures. The barriers are unchecked, as we found no measured one for a metal's passage through a known opening. Against related measurements, mostly on supported sheets or bulk crystals, r²SCAN+rVV10 missed two of our marks. Taking a top under the free atom's energy plus 0.3 eV as passable, it gave 4 of 5 reported outcomes (3 of them inferred with DFT's help), but not the only one that was blocked, Au at bilayer silica. For K on graphene it gave a binding 46% (0.46 eV) stronger, and a height just over 7% lower, than those on graphite, against marks of 25% and 7%. It met our marks on 6 bond lengths in graphene's holes (1.2% off on average; 4 are EXAFS fits of N-doped carbon powders) and on adatoms' sites and magnetism (5 of 6 right, but not Co's site). The search can miss a lower path or minimum. A second one, with other random starts and twice the effort, moved 5 of 58 random cases' barriers by over 0.1 eV: one down by 0.4 eV (53%), and four up by 8 to 14%. Another learned potential led DFT to a barrier over 0.1 eV lower in 2 of 27 (by 4 to 5%), and to such a deeper minimum in 1 of 28 (by 7% of its binding). Cells about twice as large moved 10 barriers by 0.05 eV on average (1.5% of their mean, but 45% of the smallest), and their binding energies by up to 7%, though the cases that depend most on the k-mesh weren't among them. In 4 cases VASP, on the same structures, differed by up to 0.02 eV in the barrier (at most 8%) and up to 0.13 eV in the binding energy (29% of that one)."], "members": [{"member": "0%", "r²SCAN+rVV10": 0.71, "HSE06+rVV10": 0.6, "rev-vdW-DF2": 0.58, "RPBE": 0.07}, {"member": "2%", "r²SCAN+rVV10": 0.72, "HSE06+rVV10": 0.62, "rev-vdW-DF2": 0.59, "RPBE": 0.07}, {"member": "4%", "r²SCAN+rVV10": 0.75, "HSE06+rVV10": 0.64, "rev-vdW-DF2": 0.61, "RPBE": 0.08}, {"member": "6%", "note": "The finer k-mesh moved r²SCAN+rVV10's binding energy from 1.00 to 0.85 eV, so it probably depends on the cell's size too. On that mesh the guest leaves a band partly filled, which at this coverage costs an energy that a lone atom wouldn't pay.", "r²SCAN+rVV10": 0.85, "HSE06+rVV10": 0.88, "rev-vdW-DF2": 0.47, "RPBE": -0.2}], "agreement": {"margin": 0.1, "all methods": {"on_each_member's_sign": {"agree": 0, "disagree": 1, "too_close_to_tell": 3}, "on_each_pair's_order": {"agree": 0, "disagree": 3, "too_close_to_tell": 3}}, "HSE06+rVV10 against r²SCAN+rVV10": {"on_each_member's_sign": {"agree": 4, "disagree": 0}, "on_each_pair's_order": {"agree": 2, "disagree": 0, "too_close_to_tell": 4}, "mean_difference": -0.0725, "mean_absolute_difference_as_percent_of_the_mean_size": 11.6, "mean_absolute_difference_in_changes_between_members_as_percent_of_their_mean_size": null}, "rev-vdW-DF2 against r²SCAN+rVV10": {"on_each_member's_sign": {"agree": 4, "disagree": 0}, "on_each_pair's_order": {"agree": 0, "disagree": 2, "too_close_to_tell": 4}, "mean_difference": -0.195, "mean_absolute_difference_as_percent_of_the_mean_size": 25.7, "mean_absolute_difference_in_changes_between_members_as_percent_of_their_mean_size": null}, "RPBE against r²SCAN+rVV10": {"on_each_member's_sign": {"agree": 0, "disagree": 1, "too_close_to_tell": 3}, "on_each_pair's_order": {"agree": 0, "disagree": 2, "too_close_to_tell": 4}, "mean_difference": -0.752, "mean_absolute_difference_as_percent_of_the_mean_size": 99.3, "mean_absolute_difference_in_changes_between_members_as_percent_of_their_mean_size": null}}}]}